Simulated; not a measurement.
{"formula": "K2Mg(SeO4)2·6H2O", "space_group": "P2_1/c", "property": "band gap under pressure", "method": {"name": "r²SCAN, from cells of slightly less and more volume with the shape and atoms relaxed, at 0 K", "program": "dft", "known_error": "In our tests of r²SCAN on nine mostly stiff crystals without moments, the gap's dE/d ln V was on average 1.0 eV from the measured one and its dE/dP 7 meV per GPa, though a soft crystal's error per GPa can be many times that."}, "notes": ["The remaining notes are on the crystal's structure and ground state.", "The gap in r²SCAN is typically 20 to 30% too narrow, by our tests."], "values": {"gap_slope_with_pressure_meV_per_GPa": 74.0, "gap_slope_with_log_volume_eV": -1.88, "least_direct_gap_slope_with_log_volume_eV": -2.12, "hydrostatic_bulk_modulus_GPa": 25.4}, "structure": {"cell": {"a": 6.248, "b": 12.329, "c": 9.191, "beta": 103.8}, "sites": [["K", "4e", 0.3367, 0.1626, 0.6367], ["Mg", "2a", 0, 0, 0], ["H", "4e", 0.0029, 0.1884, 0.8599], ["H", "4e", 0.0741, 0.5993, 0.7627], ["H", "4e", 0.097, 0.1224, 0.249], ["H", "4e", 0.3185, 0.0819, 0.2146], ["H", "4e", 0.338, 0.5576, 0.396], ["H", "4e", 0.3399, 0.64, 0.5268], ["Se", "4e", 0.2788, 0.6339, 0.0868], ["O", "4e", 0.0306, 0.113, 0.8345], ["O", "4e", 0.0349, 0.6746, 0.1069], ["O", "4e", 0.1684, 0.1064, 0.1675], ["O", "4e", 0.2543, 0.5714, 0.9262], ["O", "4e", 0.2899, 0.5675, 0.4893], ["O", "4e", 0.3926, 0.5499, 0.2232], ["O", "4e", 0.4457, 0.7388, 0.0951]], "relaxed_in": "r²SCAN", "starting_structure": "a measured one from the Crystallography Open Database"}, "ground_state": {"method": "r²SCAN", "program": "dft", "energy_above_hull_meV_per_atom": 0, "band_gap_eV": 4.95, "magnetic_order": "none"}, "notes_on_the_results": {"notes": ["With 2% less and more volume (steps of 0.02 in ln V), and the shape and atoms relaxed, the pressure changes by +0.54 and −0.47 GPa, which is a bulk modulus of 25.4 GPa. Each 1% of volume changes a by 0.38%, b by 0.38% and c by 0.24%, and the angles too.", "The r²SCAN gap changes by +36 meV when squeezed and by −39 meV when stretched, so dE/d ln V is −1.88 eV and dE/dP is 74.0 meV per GPa.", "The least direct gap changes by +43 meV when squeezed and by −41 meV when stretched, so its dE/d ln V is −2.12 eV and its dE/dP is 83.6 meV per GPa."]}, "run_times": {"this_property": ["r²SCAN relaxation in a fixed cell, 9 runs (62 atoms, 63 k-points): from 35 s (2 steps) to 2.5 min (5 steps) on 16 vCPUs (Intel Xeon), summing to 11 min.", "r²SCAN single point with band energies, 3 runs (62 atoms, 12 k-points): from 32 s to 39 s (both of those: bands at 40 k-points) on 16 vCPUs (Intel Xeon), summing to 1.8 min.", "Together these used 3.3 vCPU-hours."]}}